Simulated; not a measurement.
{"series": "S on Ge in SiGe", "what_changes": "the dopant's concentration, and with it the shape of its ordered array", "about": "These values are gathered from the members' own records, and the series may have further members that aren't given here. A pair of members is compared in the methods that have both. The methods disagree on it if two put it in opposite orders, each by more than any stated margin, and it's otherwise too close to tell if one is within that margin. Signs are counted likewise. A percentage is null where the mean size is within the margin. Agreement between methods doesn't show that they're right.", "quantities": [{"quantity": "the gap between the cell's own filled and empty bands, at the undoped lattice, in eV", "methods_and_checks": ["Plane-wave PAW calculations in VASP 6.6.1 (our patched build) of ordered supercells with the undoped lattice, on r²SCAN's structures (with rVV10 in a layered host), with no spin–orbit coupling. Our own script unfolds their bands onto the host's. It's over the k-points that were run, and counts the dopant's own bands. It's negative where they overlap, and isn't given where the carriers are clearly free or a band is partly filled."], "members": [{"member": "1.56% of the Ge sites (3.7×10²⁰ cm⁻³)", "note": "Another site or form lies close, and the other methods might prefer it. In HSE06, r²SCAN, TASK and LAK its carriers are neither clearly free nor clearly bound. In HSE06, r²SCAN, TASK and LAK a band edge isn't well defined.", "HSE06": 0.164, "r²SCAN": 0.008, "TASK": 0.052, "LAK": 0.071}, {"member": "3.12% of the Ge sites (7.3×10²⁰ cm⁻³)", "note": "Another site or form lies close, and the other methods might prefer it. In HSE06, r²SCAN, TASK and LAK its carriers are neither clearly free nor clearly bound. In HSE06, r²SCAN, TASK and LAK a band edge isn't well defined.", "HSE06": 0.044, "TASK": -0.095, "LAK": -0.05}, {"member": "6.25% of the Ge sites (1.5×10²¹ cm⁻³)", "note": "In HSE06, r²SCAN, TASK and LAK its carriers are neither clearly free nor clearly bound. In HSE06, r²SCAN, TASK and LAK a band edge isn't well defined.", "HSE06": 0.07, "r²SCAN": 0.004, "TASK": 0.063, "LAK": 0.104}], "agreement": {"margin": 0.01, "all methods": {"on_each_member's_sign": {"agree": 0, "disagree": 1, "too_close_to_tell": 2}, "on_each_pair's_order": {"agree": 2, "disagree": 1}}, "TASK against HSE06": {"on_each_member's_sign": {"agree": 2, "disagree": 1}, "on_each_pair's_order": {"agree": 2, "disagree": 1}, "mean_difference": -0.086, "mean_absolute_difference_as_percent_of_the_mean_size": 92.8, "mean_absolute_difference_in_changes_between_members_as_percent_of_their_mean_size": 110.0}, "LAK against HSE06": {"on_each_member's_sign": {"agree": 2, "disagree": 1}, "on_each_pair's_order": {"agree": 2, "disagree": 1}, "mean_difference": -0.051, "mean_absolute_difference_as_percent_of_the_mean_size": 79.5, "mean_absolute_difference_in_changes_between_members_as_percent_of_their_mean_size": 106.7}, "r²SCAN against HSE06": {"on_each_member's_sign": {"agree": 0, "disagree": 0, "too_close_to_tell": 2}, "on_each_pair's_order": {"agree": 0, "disagree": 0, "too_close_to_tell": 1}, "mean_difference": -0.111, "mean_absolute_difference_as_percent_of_the_mean_size": 94.9, "mean_absolute_difference_in_changes_between_members_as_percent_of_their_mean_size": 95.7}}}, {"quantity": "the lattice's mean linear strain over the dopants' density, in Å³", "methods_and_checks": ["r²SCAN in VASP 6.6.1 (our patched build): the stress of an ordered supercell, relaxed at the undoped lattice, over the host's stiffness. Against measured lattices, for 17 dopants in Si, Ge, diamond, GaAs, GaSb and two oxides, the median error in the strain over the dopants' density was 0.25 Å³, or 9%, with every sign right, which passed our check. In those oxides, Nb's in SrTiO₃ was 1% too large, and Sn's in In₂O₃ 37% too small. It has no layered host."], "members": [{"member": "1.56% of the Ge sites (3.7×10²⁰ cm⁻³)", "note": "Another site or form lies close, and the other methods might prefer it. In HSE06, r²SCAN, TASK and LAK its carriers are neither clearly free nor clearly bound. In HSE06, r²SCAN, TASK and LAK a band edge isn't well defined.", "r²SCAN": -0.37}, {"member": "3.12% of the Ge sites (7.3×10²⁰ cm⁻³)", "note": "Another site or form lies close, and the other methods might prefer it. In HSE06, r²SCAN, TASK and LAK its carriers are neither clearly free nor clearly bound. In HSE06, r²SCAN, TASK and LAK a band edge isn't well defined.", "r²SCAN": -0.31}, {"member": "6.25% of the Ge sites (1.5×10²¹ cm⁻³)", "note": "In HSE06, r²SCAN, TASK and LAK its carriers are neither clearly free nor clearly bound. In HSE06, r²SCAN, TASK and LAK a band edge isn't well defined.", "r²SCAN": -0.18}]}]}